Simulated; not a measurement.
{"formula": "SrRuB", "space_group": "P4/nmm", "property": "Mössbauer parameters", "of": {"nucleus": "99Ru"}, "method": {"name": "r²SCAN+rVV10", "program": "dft", "known_error": "In our tests its isomer shifts missed 11 measured ones by 0.06 mm/s on average, of a range of 1.9."}, "notes": ["The parameters are for atoms at rest. Velocities are for the γ ray of 89.4 keV. The coupling is eQVzz, for the excited level's tabulated quadrupole moment Q of +231 mb (Stone, IAEA, INDC(NDS)-0833, 2021).", "The isomer shift is against Ru metal, from the density at the nucleus by a straight line that is fitted to the measured shifts of 11 sites. Four of those are complex ions, which we calculated in salts of our own choice. We haven't compared this nucleus's calculated couplings with measured ones."], "structure": {"origin_choice": 2, "cell": {"a": 4.028, "c": 8.702}, "sites": [["Sr", "2c", 0.25, 0.25, 0.2819], ["Ru", "2a", 0.75, 0.25, 0], ["B", "2c", 0.25, 0.25, 0.9313]], "relaxed_in": "r²SCAN+rVV10", "starting_structure": "a calculated one, made by putting other elements into a structure from the Materials Project or the Crystallography Open Database and relaxing it with the learned potential PET-OMat"}, "values": {"sites": {"Ru": {"isomer_shift_mm_per_s": -0.11, "quadrupole_coupling_mm_per_s": 1.3, "Vzz_1e21_V_per_m2": 16.8, "asymmetry": 0, "Vzz_axis": "along c"}}}, "ground_state": {"method": "r²SCAN+rVV10", "program": "dft", "energy_above_hull_meV_per_atom": 4, "magnetic_order": "none"}, "notes_on_the_results": {"notes": ["By Löwdin's projections, Ru's d orbitals hold 7.33 electrons, and dxy + dx²−y² − (dxz + dyz)/2 − dz² is −0.36, with z along the axis of Vzz. These counts move charge from anions to cations, so they compare only between sites with like neighbours, and to about 0.03 electron. A positive imbalance makes Vzz more positive, but uneven p orbitals, which aren't counted, often outweigh it."]}, "run_times": {"this_property": ["r²SCAN+rVV10 single point with electric field gradients (6 atoms, 2,800 k-points): 10 s on 16 vCPUs (AMD EPYC).", "r²SCAN+rVV10 single point with electric field gradients (6 atoms, 1,210 k-points): 13 s on 4 vCPUs (AMD EPYC).", "r²SCAN+rVV10 single point (6 atoms, 576 k-points): 15 s on 4 vCPUs (AMD EPYC).", "Together these used 4.5 vCPU-minutes."]}}